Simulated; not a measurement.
{"formula": "MgC2O4·2H2O", "space_group": "Fddd", "property": "Bader charges", "method": {"name": "r²SCAN+rVV10, with Bader's analysis of the density", "program": "our DFT code", "known_error": "In our tests on over 100 crystals, our DFT code's and VASP's mean charges of an element differed by 0.01 e in the median, and by about 0.3 e at most, in perchlorates, where our DFT code's match a calculation with all the electrons."}, "notes": ["A Bader charge is not an oxidation state: in a salt it's usually smaller, and in an alloy it also counts how the atoms share the space.", "Our own script averages the atoms' charges, and gives any maximum of the density on a bond between two like atoms of a non-metal or metalloid to those atoms.", "The remaining notes are on the crystal's structure and ground state.", "The gap in r²SCAN+rVV10 is typically 20 to 30% too narrow, by our tests."], "structure": {"origin_choice": 2, "cell": {"a": 5.388, "b": 12.239, "c": 15.294}, "sites": [["Mg", "8a", 0.125, 0.125, 0.125], ["H", "32h", 0.1054, 0.3366, 0.0728], ["C", "16g", 0.125, 0.125, 0.574], ["O", "16f", 0.125, 0.2915, 0.125], ["O", "32h", 0.0828, 0.3723, 0.7872]], "relaxed_in": "r²SCAN+rVV10", "starting_structure": "a measured one from the Crystallography Open Database"}, "values": {"mean_charges_e": {"Mg": 1.78, "H": 0.64, "C": 1.75, "O": -1.31}, "mean_basin_volumes_Å3": {"Mg": 4.6, "H": 1.8, "C": 5.5, "O": 17.2}}, "ground_state": {"method": "r²SCAN+rVV10", "program": "our DFT code", "energy_above_hull_meV_per_atom": 40, "magnetic_order": "none"}, "run_times": {"this_property": ["Our DFT code, r²SCAN+rVV10 single point with Bader charges (26 atoms, 160 k-points): 14 s on 16 vCPUs (AMD EPYC)."]}}